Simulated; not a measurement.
{"formula": "Mg8NiRh2", "space_group": "C2/m", "property": "plasma frequency and Fermi velocity", "method": {"name": "r²SCAN", "program": "The DFT code and BoltzTraP2 26.3.1", "known_error": "In our tests on 28 metals, its plasma frequencies missed the measured ones by 13% in the median and were mostly too high, most of all in the magnets Fe and FeSn, at 1.7 and 2.6 times the measured."}, "notes": ["BoltzTraP2 interpolated the bands from 2496 irreducible k-points. The sums over the Fermi surface are at 300 K, without spin–orbit coupling. The plasma frequency is Drude's, unscreened. All electrons are taken to have one mean free path λ, which isn't calculated. Correlations that make electrons heavier are left out."], "caution": "The crystal's structure or ground state is in some doubt; see the notes after the results.", "structure": {"cell": {"a": 13.739, "b": 4.513, "c": 6.939, "beta": 118.09}, "sites": [["Mg", "4i", 0.1163, 0, 0.4436], ["Mg", "4i", 0.1732, 0, 0.9176], ["Mg", "4i", 0.3506, 0, 0.7941], ["Mg", "4i", 0.4629, 0, 0.2753], ["Ni", "2a", 0, 0, 0], ["Rh", "4i", 0.2881, 0, 0.3521]], "relaxed_in": "r²SCAN", "starting_structure": "a calculated one from the Alexandria database"}, "values": {"plasma_frequency_eV": 4.55, "rms_fermi_velocity_1e5_m_per_s": 6.24, "resistivity_times_mean_free_path_1e-16_ohm_m2": 15.5, "lowest_plasma_frequency_eV": 4.13, "highest_plasma_frequency_eV": 4.77, "resistivity_times_mean_free_path_along_best_axis_1e-16_ohm_m2": 14.3, "resistivity_times_mean_free_path_along_worst_axis_1e-16_ohm_m2": 18.3}, "ground_state": {"method": "r²SCAN", "program": "dft", "energy_above_hull_meV_per_atom": 53, "magnetic_order": "none"}, "notes_on_the_results": {"notes": ["The plasma frequency is 4.77 eV along b, 4.71 at 19° from the normal to the bc plane and 4.13 at 19° from c, with a root mean square of 4.55. On their own k-mesh, these sums have 0.35 states per eV and atom at the Fermi level.", "The resistivity times λ is 14.3 × 10⁻¹⁶ Ω m² at 13° from the normal to the bc plane, 14.4 along b and 18.3 at 13° from c, with a harmonic mean of 15.5.", "The remaining notes are on the crystal's structure and ground state.", "The crystal's relaxation moved far from the starting structure."]}, "run_times": {"this_property": ["r²SCAN single point with band energies, 8 runs (11 atoms, 240 k-points): from 13 s (bands at 112 k-points) to 46 s (bands at 1,248 k-points) on 16 vCPUs (AMD EPYC), summing to 2.9 min.", "BoltzTraP2, band interpolation and Boltzmann transport, 4 runs (11 atoms, 6 bands): from 5 s (112 irreducible k-points) to 38 s (2,496 irreducible k-points) on 4 vCPUs (AMD EPYC), summing to 62 s.", "Together these used 50 vCPU-minutes."]}}